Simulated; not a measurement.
{"property": "XPS core-level shifts at a defect", "host": "α-quartz SiO₂", "formula": "SiO2", "space_group": "P3_221", "defect": "F on a site of O next to S on a site of O", "symbol": "F_O–S_O(-1)", "charge": -1, "series": ["Core-level shifts of F in α-quartz SiO₂", "Core-level shifts of S in α-quartz SiO₂", "Core-level shifts of the host's atoms around a guest on a site of O next to S on a site of O in α-quartz SiO₂"], "method": "Every value is calculated by DFT, and not measured, in the plane-wave PAW program VASP 6.6.1. The cell has 144 sites, on a lattice from r²SCAN in our DFT code, with one mean-value k-point, a cutoff of 410 eV and the PAW files F, O, S_GW and Si_GW. The start is the lowest state of this charge in an earlier search of many sites, shapes and spins, in r²SCAN and HSE06. Its relaxation is in the meta-GGA r²SCAN, as a closed shell. That state's bonds, charges and core levels are used to choose at most three atoms, within 5.5 Å of the defect. On that structure, r²SCAN, the screened hybrid HSE06 and the GGA PBEsol give each one's binding energy as the difference of two total energies (ΔSCF), without and with a whole core hole. Its electron leaves the cell, the valence electrons relax, and the atoms and the other core electrons are held. The hole has no spin, and there is no spin–orbit coupling. Such an energy holds a constant of the PAW file, so only its shift is given, from a reference in the same supercell. Our own code aligns each cell with the perfect one by its far atoms' core levels, and takes out the potential of a charged defect's images, as Kumagai and Oba's point charges (Phys. Rev. B 89, 195205) in the crystal's calculated static permittivity. Bader charges are from critic2, with the smooth valence density summed in the whole density's basins, so they can differ from all-electron ones. The warm-ups start from neutral atoms' density, which in a charged cell draws a harmless warning from VASP's mixer (BRMIX).", "definitions": "A positive shift is to a higher binding energy. It's that between two peaks of one sample, with one Fermi level, in the limit of few defects. A defect that moves the Fermi level also moves all the peaks together, which isn't counted. A charged defect's own potential is counted, with no screening by free carriers or by a nearby defect of the other sign. The initial-state part is from the Kohn–Sham core level in the ground state, and the screening part is the rest, which is negative where the electrons screen the hole better than at the reference. The final state is the one that an SCF with a closed shell reached, and there are no satellites, widths or intensities. Few atoms lie beside a dilute defect, so a shift doesn't show that its peak could be seen. A small v is a vacancy.", "lab_check": "This method missed its lab check, whose mark was a mean miss of 25%. On 36 shifts of a host's atom with one or two known bonds changed, r²SCAN's mean miss was 0.63 eV, or 56% of the measured shifts' mean size (59% in HSE06 and 52% in PBEsol). Of the 34 that were measured at 0.3 eV or more, it gave 33 the right sign and 1 almost no shift, but it gave the smaller shift of Si–H in silicon the wrong sign. All are lines of O, C, Si, Ge or As, so no metal's line was checked, and none was measured at a lone defect in a bulk crystal. They are of the same bond at a surface, at an interface or in a film, where its strain, screening and charge differ. Our shift was too large in 13 of the 14 where our defect was charged (mostly O–H), and too small in 15 of the 22 where it was neutral. On 6 shifts between two forms of a guest, mostly in heavily doped or implanted samples, r²SCAN's mean miss was 2.55 eV (89%), with every sign right. Most of that miss is from two shifts in SiO₂ between forms of opposite charge, which it made about 2.5 times too large.", "known_error": "In our tests in r²SCAN, a cell about twice as large moved 35 shifts at 16 charged defects by a mean 0.02 eV (1.5% of their mean size) and at most 0.08, and 12 shifts at 6 neutral ones by a mean 0.04 eV (6%) and at most 0.15, at a deep defect in silicon. A cutoff of 600 eV with harder PAW files for the light elements moved 20 shifts by a mean 0.01 eV (0.7%). Like atoms' core levels in the perfect cells differ by up to 0.04 eV, and mostly by under 0.01, so a shift of under 0.1 eV means little. Searching 61 defects again, with three times the random moves, found a lower state at 7 of their 183 stable charges (4%).", "notes": ["In our tests on a few gas molecules, the frozen core of this PAW file for S made S 2p shifts about 6% larger than all-electron ΔSCF's in PySCF.", "In our tests on a few gas molecules, the frozen core of this PAW file for Si made Si 2p shifts about 10% larger than all-electron ΔSCF's in PySCF with bonds to F or Cl, and about 20% with bonds to O."], "lines": [{"line": "F 1s", "atom": "F1", "which": "the defect's own F", "neighbours_in_r²SCAN": "1 Si at 1.68 Å", "Bader_charge_in_r²SCAN_e": -0.88, "against": "the line of F_O(+1) in the same crystal", "shift_eV": {"r²SCAN": -6.57, "HSE06": -6.63, "PBEsol": -6.38}, "agreement_between_methods": "The three methods agree on the sign. They span 0.25 eV, or 4% of their mean size.", "parts_in_r²SCAN_eV": {"initial_state": -6.21, "screening": -0.36}, "alignment_and_images_included_in_r²SCAN_eV": -1.35, "reference_sites_in_r²SCAN": [{"neighbours": "2 Si at 1.74 to 1.77 Å", "Bader_charge_e": -0.88}]}, {"line": "S 2p", "atom": "S2", "which": "the defect's own S", "neighbours_in_r²SCAN": "2 Si at 2.03 to 2.30 Å and 1 O at 2.62 Å", "Bader_charge_in_r²SCAN_e": -1.35, "against": "the line of S_O(0) in the same crystal", "shift_eV": {"r²SCAN": -2.15, "HSE06": -2.17, "PBEsol": -2.07}, "agreement_between_methods": "The three methods agree on the sign. They span 0.10 eV, or 5% of their mean size.", "parts_in_r²SCAN_eV": {"initial_state": -1.88, "screening": -0.27}, "alignment_and_images_included_in_r²SCAN_eV": -0.69, "reference_sites_in_r²SCAN": [{"neighbours": "2 Si at 2.07 to 2.08 Å", "Bader_charge_e": -1.39}]}, {"line": "Si 2p", "atom": "Si3", "which": "the Si whose bonds the defect changes most, or one of several such, which is on or near a site of its own, 1.1 Å from the nearest part of the defect", "neighbours_in_r²SCAN": "2 O at 1.66 to 1.67 Å, 1 F at 1.68 Å, 1 S at 2.30 Å and 1 Si at 2.39 Å", "Bader_charge_in_r²SCAN_e": 2.62, "against": "the line of Si in the perfect crystal", "shift_eV": {"r²SCAN": -2.0, "HSE06": -1.95, "PBEsol": -1.91}, "agreement_between_methods": "The three methods agree on the sign. They span 0.09 eV, or 5% of their mean size.", "parts_in_r²SCAN_eV": {"initial_state": -1.25, "screening": -0.75}, "alignment_and_images_included_in_r²SCAN_eV": -0.63, "reference_sites_in_r²SCAN": [{"neighbours": "4 O at 1.61 to 1.62 Å", "Bader_charge_e": 3.23}]}], "structure_in_r²SCAN": {"shape": "One F lies between the sites, with 1 Si at 1.68 Å. One S lies 0.50 Å from a 2-fold site of O, with 2 Si at 2.03 to 2.30 Å and 1 O at 2.62 Å. A 2-fold site of O is empty, 1.75 Å from the F and 2.75 Å from the S. Those two atoms are 3.97 Å apart. Of the host's other atoms, these have drawn together: Si–Si from 3.06 to 2.39 Å.", "largest_force_eV_per_Å": 0.03, "triplet_above_the_closed_shell_at_this_structure_and_k_point_eV": 4.57, "nearest_and_most_shifted_atoms": {"columns": "atom, x, y and z (Å from the defect's middle), Bader charge (e), and initial-state shift (eV; F 1s, O 1s, S 2p and Si 2p) from its own site in the perfect crystal, or for one of the defect's own atoms from its reference", "rows": ["F1 -1.652 0.541 0.557 -0.88 -6.21", "S2 1.560 -1.151 -1.037 -1.35 -1.88", "Si3 -0.321 -0.075 -0.256 +2.62 -1.25", "Si4 0.953 1.563 0.932 +2.21 -1.36", "Si5 2.594 -0.255 -2.538 +3.09 -1.15", "O6 -0.664 -1.614 0.278 -1.61 -1.48", "O7 0.057 2.730 1.685 -1.62 -0.94", "O8 -0.966 0.197 -1.773 -1.61 -1.25", "O9 1.907 0.986 2.140 -1.62 -0.91", "O10 -3.112 2.515 0.044 -1.61 -0.79", "O11 -3.185 1.162 2.449 -1.61 -0.75", "O12 1.971 2.341 -0.086 -1.62 -0.96", "O13 -2.646 -1.471 2.039 -1.61 -0.90", "Si14 -3.989 1.773 1.178 +3.24 -0.57", "Si15 -2.546 -0.203 3.035 +3.23 -0.69", "O16 -3.430 -0.720 -1.362 -1.61 -0.77", "Si17 -1.591 -2.432 1.280 +3.23 -0.99"]}, "references": {"F_O(+1)": "One F lies on a 2-fold site of O, with 2 Si at 1.74 to 1.77 Å.", "S_O(0)": "One S lies 0.62 Å from a 2-fold site of O, with 2 Si at 2.07 to 2.08 Å."}, "primitive_cell_Å": ["4.9192 0.0000 0.0000", "-2.4596 4.2602 0.0000", "0.0000 0.0000 5.4160"], "supercell_matrix": [[-2, 1, 0], [-2, -3, 0], [2, 1, 2]], "nearest_image_Å": 13}, "run_times": ["r²SCAN relaxation in VASP, with core levels and a triplet's single point, 3 runs (144 atoms): 1,154 to 1,418 s each on 16 vCPUs (AMD EPYC).", "r²SCAN relaxation of the perfect cell in VASP, with core levels and Bader charges (144 atoms): 271 s on 16 vCPUs (Intel Xeon).", "r²SCAN single point in VASP, and its Bader charges in critic2, 4 runs (144 atoms): 183 to 199 s each on 16 vCPUs (AMD EPYC).", "r²SCAN single points without a core hole and with each, in VASP, from a semilocal warm-up, 5 runs (144 atoms): 193 to 448 s each on 16 vCPUs (AMD EPYC, Intel Xeon).", "HSE06 single point without a core hole, in VASP, from a semilocal warm-up, 4 runs (144 atoms): 603 to 739 s each on 16 vCPUs (AMD EPYC).", "HSE06 single point with a core hole, in VASP, from a semilocal warm-up, 7 runs (144 atoms): 463 to 1,044 s each on 16 vCPUs (AMD EPYC, Intel Xeon).", "PBEsol single points without a core hole and with each, in VASP, from a semilocal warm-up, 5 runs (144 atoms): 118 to 327 s each on 16 vCPUs (AMD EPYC, Intel Xeon).", "PBEsol single point without a core hole, in VASP, from a semilocal warm-up (144 atoms): 74 s on 16 vCPUs (Intel Xeon)."]}